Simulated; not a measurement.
{"series": "Knocking Hf, kicked with one shared ligand, off bare amorphous HfO₂, along the normal, after a modification (6 in the cell, or 5.0 per nm²)", "what_changes": "the modifier, and with it the site", "about": "These values are gathered from the members' own records, and the series may have further members that aren't given here. A pair of members is compared in the methods that have both. The methods disagree on it if two put it in opposite orders, each by more than any stated margin, and it's otherwise too close to tell if one is within that margin. Signs are counted likewise. A percentage is null where the mean size is within the margin. Agreement between methods doesn't show that they're right.", "quantities": [{"quantity": "the least kick that takes it off, in eV", "methods_and_checks": ["Molecular dynamics in r²SCAN in VASP, on few k-points, with each threshold found to within 3%. Where surfaces are compared, each has one site, chosen for its few bonds to the host, and beside a foreign atom if any is. It needn't be the easiest site. A group's atoms all get the same velocity, and the threshold for a recoil of just one of them could be quite different. A sample was searched again in other functionals. Three thresholds in r²SCAN were checked against electron-beam damage. A threshold's largest part is the energy to free an atom, which was checked by 24 elements' cohesive energies, without zero-point or spin–orbit terms. In r²SCAN those are a mean of 0.36 eV (6%) off, and the differences between elements 0.51 eV (25%), of which 94% have the right sign. The three thresholds meet the marks that were set beforehand, and those differences miss theirs, of 20%. Neither check has a surface of this sort, so it's unchecked."], "members": [{"member": "O replaced by 2 Br: HfBr from atom 79, with 6 bonds to Br, Hf and O", "note": "The search was stopped unfinished, for want of computing time. A kick of 22.88 eV took the Hf off, as HfBr₃O. The threshold may be much lower. Its own record lists doubts."}, {"member": "O replaced by 2 F: HfF from atom 76, with 7 bonds to F, Hf and O", "note": "HfF₂O leaves. It probably has to squeeze past another atom. Its own record lists doubts.", "r²SCAN": 20.0}, {"member": "added HBr: HfBr from atom 82, with 6 bonds to Br, Hf and O", "note": "HfBr₂O(OH) leaves. Its own record lists doubts.", "r²SCAN": 20.5}]}, {"quantity": "the frozen removal energy, in eV", "methods_and_checks": ["In VASP, on few k-points. The energy to take the kicked atoms far away with every atom frozen, theirs and the slab's, as single points on the r²SCAN structure. The slab and the free atoms are each neutral, and each the lowest that a few starting spins led to. The other methods start from r²SCAN's electronic states, and only rVV10 has long-range dispersion. Nothing relaxes, so it's more than a desorption energy. It can't be measured."], "members": [{"member": "O replaced by 2 Br: HfBr from atom 79, with 6 bonds to Br, Hf and O", "note": "Its own record lists doubts.", "r²SCAN": 18.66, "r²SCAN+rVV10": 19.18, "PBEsol": 18.39, "RPBE": 15.99, "HSE06": 18.75}, {"member": "O replaced by 2 F: HfF from atom 76, with 7 bonds to F, Hf and O", "note": "Its own record lists doubts.", "r²SCAN": 22.3, "r²SCAN+rVV10": 22.69, "PBEsol": 22.03, "RPBE": 19.4, "HSE06": 22.18}, {"member": "added HBr: HfBr from atom 82, with 6 bonds to Br, Hf and O", "note": "Its own record lists doubts.", "r²SCAN": 20.09, "r²SCAN+rVV10": 20.54, "PBEsol": 19.86, "RPBE": 17.43, "HSE06": 20.16}], "agreement": {"margin": 0.1, "all methods": {"on_each_member's_sign": {"agree": 3, "disagree": 0}, "on_each_pair's_order": {"agree": 3, "disagree": 0}}, "r²SCAN+rVV10 against r²SCAN": {"on_each_member's_sign": {"agree": 3, "disagree": 0}, "on_each_pair's_order": {"agree": 3, "disagree": 0}, "mean_difference": 0.453, "mean_absolute_difference_as_percent_of_the_mean_size": 2.2, "mean_absolute_difference_in_changes_between_members_as_percent_of_their_mean_size": 3.6}, "PBEsol against r²SCAN": {"on_each_member's_sign": {"agree": 3, "disagree": 0}, "on_each_pair's_order": {"agree": 3, "disagree": 0}, "mean_difference": -0.257, "mean_absolute_difference_as_percent_of_the_mean_size": 1.3, "mean_absolute_difference_in_changes_between_members_as_percent_of_their_mean_size": 1.1}, "RPBE against r²SCAN": {"on_each_member's_sign": {"agree": 3, "disagree": 0}, "on_each_pair's_order": {"agree": 3, "disagree": 0}, "mean_difference": -2.74, "mean_absolute_difference_as_percent_of_the_mean_size": 13.5, "mean_absolute_difference_in_changes_between_members_as_percent_of_their_mean_size": 6.6}, "HSE06 against r²SCAN": {"on_each_member's_sign": {"agree": 3, "disagree": 0}, "on_each_pair's_order": {"agree": 3, "disagree": 0}, "mean_difference": 0.0133, "mean_absolute_difference_as_percent_of_the_mean_size": 0.5, "mean_absolute_difference_in_changes_between_members_as_percent_of_their_mean_size": 5.8}}}]}